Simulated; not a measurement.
{"material": "amorphous Si₇₇Mg₂₃ oxynitride with 32% N", "nominal_atomic_percent": {"Mg": 9.11, "N": 19.33, "O": 41.08, "Si": 30.48}, "how_its_cells_were_made": "The learned potential PET-MAD-S 1.6 cooled 6 melts of about 98 atoms (starting temperature 3600 to 4100 K) at 80 to 91 K/ps, with its pressure corrected to DFT's, to 45% of their starting temperature, and then to 300 K in a few ps. VASP, in r²SCAN+rVV10 without spin, then relaxed each glass's atoms and volume at 0 K. Springs kept the hot anions from pairing. So fast a quench leaves more disorder than a real glass has, and the composition may really crystallise or unmix.", "cells": 6, "density": {"method": "The volume that VASP's r²SCAN+rVV10 gave after the learned potential's quench.", "known_error": "It was 4% from the measured density (root mean square) in 45 oxide glasses and dense films.", "g_per_cm3": 2.77}, "thermal_conductivity": {"method": "Calculated by the harmonic theory of Allen and Feldman, in r²SCAN+rVV10 without spin, by our plane-wave PAW DFT code. That relaxed each cell's atoms again at its volume, to 0.003 eV/Å, and found its force constants by perturbation theory, at 500 eV and Γ. They were interpolated to 4×4×4 wavevectors, with the long-ranged forces of the Born charges. A mode's diffusivity sums its couplings to the others by the heat flux, and we gave that sum's delta function a Gaussian's standard deviation of 1.6 meV, which is four spacings of the lower half of the modes. The modes have Bose–Einstein statistics, and the structure is frozen at every temperature. Anharmonicity, the long free paths of sound waves, any electrons' heat and a film's interfaces are left out.", "known_error": "It usually reads low, and it failed its check on films. For about 55 bulk oxide glasses at room temperature, it gave a median 0.8 of the measured value, and 0.65 to 1.1 for eight in ten. About a quarter of those were measured as diffusivities, which we multiplied by our own heat capacities. For 19 oxide and nitride films the median was 0.8 too, but that range was 0.5 to 1.6, and it predicted the changes between one laboratory's films no better than assuming none. In–Zn and In–Ga–Zn oxides read 0.45 to 0.75, and no oxide of Hf or Zr could be checked. Other temperatures are nearly unchecked, and the cold values can be much lower still, as Si₃N₄'s was at 100 K.", "numerical_tests": "In tests on three to fourteen oxide cells each, other k-points, a higher cutoff or HSE06 moved the value at 300 K by under 2%. Twice the atoms moved Al₂O₃'s by 2%, and SiO₂'s by −1 ± 8%. VASP's force constants, with our own sum, agreed within 3% in two cells.", "cautions": ["Some of these results are doubtful; see the notes after them."], "at_300_k_w_per_m_k": 1.09, "its_standard_error_over_the_cells": 0.03, "by_cell_at_300_k_w_per_m_k": {"1": 1.03, "2": 1.02, "3": 1.19, "4": 1.09, "5": 1.11, "6": 1.08}, "thermal_diffusivity_at_300_k_mm2_per_s": 0.524, "by_temperature_w_per_m_k": {"100 K": 0.467, "150 K": 0.7, "200 K": 0.87, "250 K": 0.993, "300 K": 1.09, "400 K": 1.21, "500 K": 1.29, "600 K": 1.34}, "notes_on_the_results": {"cautions": ["In cell 3, halving or doubling the Gaussian changes the value at 100 K by 13%."]}}, "minimum_thermal_conductivity": {"method": "Cahill and Pohl's formula, for comparison, with the speeds of sound from Voigt's averages of VASP's r²SCAN+rVV10 elastic constants. For those a learned potential proposed how the ions follow a strain.", "known_error": "For about 75 oxides and nitrides, the value at 300 K was a median 1.0 times the measured one, and 0.7 to 1.6 for eight in ten. Such cells' Young's moduli average about a fifth under the measured ones, so the speeds are probably a tenth low.", "longitudinal_and_transverse_speeds_km_per_s": [7.36, 4.24], "at_300_k_w_per_m_k": 1.3, "at_high_temperature_w_per_m_k": 1.7}, "thermodynamics": {"method": "Our harmonic sums over the same r²SCAN+rVV10 modes of our DFT code, at constant volume.", "known_error": "They weren't checked against measurements. They leave out anharmonicity, expansion, the glass transition and the configurational entropy.", "heat_capacity_j_per_g_k": {"100 K": 0.23, "150 K": 0.393, "200 K": 0.533, "250 K": 0.65, "300 K": 0.748, "400 K": 0.893, "500 K": 0.988, "600 K": 1.05}, "vibrational_entropy_at_300_k_j_per_k_and_mole_of_atoms": 12.9, "zero_point_energy_mev_per_atom": 101.0}, "vibrations": {"method": "Our sums over the same harmonic r²SCAN+rVV10 modes and Allen–Feldman diffusivities of our DFT code, with the cells pooled. A participation ratio is 1 where all atoms share a mode's energy equally.", "known_error": "They weren't checked against measurements. In four cells of various glasses, VASP's wavenumbers agreed within about 5 cm⁻¹ (root mean square). So small a cell describes the lowest band poorly, and overstates a localised mode's participation ratio.", "columns": ["per cent of the modes", "their mean diffusivity in mm²/s", "per cent of the conductivity at 300 K", "their mean participation ratio at Γ", "per cent of the infrared intensity at Γ, by the Born charges of every cell"], "by_wavenumber_per_cm": {"0 to 100": [3.0, 1.234, 11.6, 0.31, 0.2], "100 to 200": [10.7, 0.733, 23.9, 0.45, 1.2], "200 to 300": [13.4, 0.603, 22.8, 0.44, 2.4], "300 to 400": [13.7, 0.522, 18.2, 0.49, 5.0], "400 to 500": [12.1, 0.409, 10.9, 0.47, 8.9], "500 to 600": [8.8, 0.321, 5.2, 0.39, 7.3], "600 to 700": [6.1, 0.259, 2.4, 0.32, 4.2], "700 to 800": [6.7, 0.208, 1.7, 0.26, 8.2], "800 to 900": [6.6, 0.16, 1.0, 0.21, 16.4], "900 to 1000": [7.1, 0.206, 1.0, 0.19, 21.9], "1000 to 1100": [7.2, 0.244, 0.9, 0.19, 15.5], "1100 to 1200": [3.9, 0.264, 0.4, 0.11, 7.4], "1200 to 1300": [0.7, 0.12, 0.0, 0.03, 1.3]}}, "dielectric_response": {"method": "Perturbation theory in r²SCAN+rVV10 by our DFT code, on a shifted 2×2×2 mesh, with the ions' part from the harmonic modes at Γ. One soft mode can dominate that part in a cell, so these are medians over every cell.", "known_error": "These weren't themselves checked against measurements. In 356 oxide cells both constants were a median 2% above those of a method in VASP, whose static constant erred by about 25% against measured oxides. That one was 1.6 to 1.8 times too high for five of nine films with much La or Zr, and only 0.4 to 0.6 of the four highest measured constants, those of Nb₂O₅, SrTa₂O₆, LaLuO₃ and a bismuth borate.", "electronic_dielectric_constant": 2.9, "static_dielectric_constant": 6.91, "mean_born_charges_e": {"Mg": 2.08, "N": -2.13, "O": -1.79, "Si": 3.15}}, "run_times": ["r²SCAN+rVV10 relaxation, perturbation theory with a field and Allen–Feldman sums in our DFT code, 6 runs (96 to 101 atoms): 317 to 459 s each on 16 vCPUs (AMD EPYC)."]}